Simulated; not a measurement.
{"material": "amorphous Ge₂₈Te₇₂", "family": "chalcogenide glasses", "design": {"Ge": 28, "As": 0, "Sb": 0, "Si": 0, "Ga": 0, "chalcogens": {"Te": 100}}, "nominal_atomic_percent": {"Ge": 28, "Te": 72.0}, "method": "A learned potential (a NEP fitted to r²SCAN-D3) cooled 16 melts of about 400 atoms from 1400 K at 0.5 K/ps in LAMMPS. The melts were cooled under 0.1 GPa, which was then released. The densities and neighbours are the potential's, at 300 K, over the 16 that stayed amorphous. The mean coordination counts an atom's neighbours, which lie within 1.18 times the sum of the covalent radii. The neighbours are counted in the same way. The rest are means over small cells, which the potential quenched faster. r²SCAN-D3 in the DFT code relaxed the atoms without spin, in a cell whose volume the potential had set, and HSE06 was run on the result. A gap lies between a cell's highest filled and lowest empty levels at Γ. The gap without tail states leaves about four orbitals per hundred atoms out of each band. The formation energy is from the elements' crystals, with no correction. The quench is many orders of magnitude faster than any real melt's, and the glass has no hydrogen or pores, so a deposited film may be denser or lighter. This composition may crystallise or unmix when it is really melted. In tests r²SCAN-D3 lowered the potential's resting cells by 20 to 75 meV/atom, so the potential's structures are approximate.", "check_against_measurements": {"summary": "This method's density was compared with 44 bulk chalcogenide glasses. It was 5% low on average and 12% low at worst, and a change between any two was off by 4.4% (root mean square). Between like glasses of one series it did no better than keeping the volume of an atom constant. The error follows the composition, for a reason that is unchecked. Ge–As–Se glasses with at most 25% Ge and at least 60% Se were 6 to 10% too light and GeS₂ 12%, while selenides with 33 to 40% Ge were within 2%, glasses with Ga within about 3%, and tellurides 0 to 5% too light. The number density is the same quantity over the known mean mass, so it has the same errors. No deposited film was compared, and nor was any gap, formation energy or coordination number.", "properties": {"density": {"bar": "met", "least_change_taken_as_resolved": "13%"}, "number density": {"bar": "met", "least_change_taken_as_resolved": "13%"}}}, "density_g_per_cm3": {"mean": 5.32, "standard_error": 0.01}, "atoms_per_nm3": {"mean": 28.551, "standard_error": 0.054}, "mean_coordination": {"mean": 2.709, "standard_error": 0.004}, "formation_energy_ev_per_atom": {"mean": 0.059, "standard_error": 0.002}, "r2scan_gap_ev": {"mean": 0.446, "standard_error": 0.033}, "r2scan_gap_without_tail_states_ev": {"mean": 0.937, "standard_error": 0.031}, "hse06_gap_ev": {"mean": 0.682, "standard_error": 0.054}, "hse06_gap_without_tail_states_ev": {"mean": 1.271, "standard_error": 0.032}, "each_glass_density_g_per_cm3": [5.322, 5.317, 5.363, 5.25, 5.319, 5.391, 5.322, 5.334, 5.266, 5.287, 5.325, 5.368, 5.362, 5.262, 5.301, 5.326], "neighbours": {"Ge": {"Ge": {"number": 0.222, "distance_angstrom": 2.54}, "Te": {"number": 3.658, "distance_angstrom": 2.678}}, "Te": {"Ge": {"number": 1.423, "distance_angstrom": 2.678}, "Te": {"number": 0.832, "distance_angstrom": 2.887}}}, "small_cells": {"asked": 6, "relaxed": 6, "with_hse06": 6, "whose_relaxation_ended_early": 0, "with_crystalline_order": 0}, "run_times": ["a learned potential's quench at 0.5 K/ps in LAMMPS, 4 melts to a run, 4 runs (400 atoms): 4,784 to 4,905 s each on 4 vCPUs (AMD EPYC).", "a learned potential's quench of 6 small cells in LAMMPS (79 atoms): 164 s on 4 vCPUs (AMD EPYC).", "r²SCAN-D3 relaxation, 6 runs (79 to 81 atoms): 279 to 369 s each on 16 vCPUs (Intel Xeon).", "r²SCAN-D3 single point, 6 runs (79 to 81 atoms): 12 to 25 s each on 16 vCPUs (AMD EPYC, Intel Xeon).", "HSE06 single point, 6 runs (79 to 81 atoms): 42 to 66 s each on 16 vCPUs (Intel Xeon)."]}